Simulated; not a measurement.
{"series": "Metals at charge +1 in hydrogenated amorphous silicon carbide (SiC:H) with 42% H", "what_changes": "the metal", "about": "These values are gathered from the members' own records, and the series may have further members that aren't given here. A pair of members is compared in the methods that have both. The methods disagree on it if two put it in opposite orders, each by more than any stated margin, and it's otherwise too close to tell if one is within that margin. Signs are counted likewise. A percentage is null where the mean size is within the margin. Agreement between methods doesn't show that they're right.", "quantities": [{"quantity": "the barrier to moving 10 Å from the lowest site, in eV", "methods_and_checks": ["Plane-wave PAW DFT, at Γ, as means over one to four periodic amorphous cells. The cells were quenched by a learned potential, or built by bond switching with an assumed chemistry and annealed by one, and then relaxed by DFT. r²SCAN found the structures. The other methods are single points at its lowest sites and its one or two highest tops, and may themselves prefer others. DD-PBE0 is PBE0 with 1/ε∞ of exact exchange. The guest is one added atom, and a charge is the whole cell's. The barriers missed their check, as singly charged ions' barriers in SiO₂ and As₂Se₃ were about a quarter too low, and most other films and charges are unchecked. Cells scatter by about 20%, and barriers over 2.8 eV are usually too high, as lower chains are missed."], "members": [{"member": "Li", "note": "r²SCAN's cells give 0.68, 0.58 and 0.46.", "r²SCAN": 0.57, "PBEsol": 0.56, "HSE06": 0.57, "DD-PBE0": 0.57}, {"member": "Na", "note": "r²SCAN's cells give 0.88, 0.81 and 0.54.", "r²SCAN": 0.75, "r²SCAN+rVV10": 0.75, "PBEsol": 0.7, "HSE06": 0.73, "DD-PBE0": 0.73}, {"member": "Al", "note": "Some have doubts on their state or path.", "r²SCAN+rVV10": 3.01, "PBEsol": 2.53, "HSE06": 3.1, "DD-PBE0": 3.12}, {"member": "K", "note": "r²SCAN's cells give 2.13, 1.78 and 0.80.", "r²SCAN": 1.57, "r²SCAN+rVV10": 1.58, "PBEsol": 1.34, "HSE06": 1.51, "DD-PBE0": 1.51}, {"member": "Sc", "note": "Some have doubts on their state or path.", "r²SCAN": 3.09, "r²SCAN+rVV10": 3.11, "PBEsol": 2.77, "HSE06": 3.11, "DD-PBE0": 3.11}, {"member": "Ti", "note": "Some have doubts on their state or path.", "r²SCAN": 2.55, "r²SCAN+rVV10": 2.54, "PBEsol": 2.51, "HSE06": 2.51, "DD-PBE0": 2.51}, {"member": "Mn", "r²SCAN": 1.35, "r²SCAN+rVV10": 1.35, "PBEsol": 1.34, "HSE06": 1.23, "DD-PBE0": 1.24}, {"member": "Cu", "r²SCAN": 1.41, "r²SCAN+rVV10": 1.41, "PBEsol": 1.37, "HSE06": 1.31, "DD-PBE0": 1.31}, {"member": "Rb", "r²SCAN": 2.03, "r²SCAN+rVV10": 2.03, "PBEsol": 1.72, "HSE06": 1.93, "DD-PBE0": 1.93}, {"member": "Y", "note": "Some have doubts on their state or path.", "r²SCAN": 3.02, "r²SCAN+rVV10": 3.02, "PBEsol": 2.81, "HSE06": 3.12, "DD-PBE0": 3.12}, {"member": "Rh", "note": "Some have doubts on their state or path.", "r²SCAN": 3.35, "r²SCAN+rVV10": 3.35, "HSE06": 3.26, "DD-PBE0": 3.26}, {"member": "Ag", "r²SCAN+rVV10": 0.79, "HSE06": 0.82, "DD-PBE0": 0.82}, {"member": "Cs", "note": "Some have doubts on their state or path.", "r²SCAN": 2.72, "r²SCAN+rVV10": 2.73, "PBEsol": 2.31, "HSE06": 2.57, "DD-PBE0": 2.57}, {"member": "La", "note": "Some have doubts on their state or path.", "r²SCAN": 2.96, "r²SCAN+rVV10": 2.95, "HSE06": 2.89, "DD-PBE0": 2.9}, {"member": "Ta", "note": "Some have doubts on their state or path.", "r²SCAN": 4.55, "r²SCAN+rVV10": 4.5, "PBEsol": 3.9, "HSE06": 4.54, "DD-PBE0": 4.54}, {"member": "Tl", "PBEsol": 1.39, "HSE06": 1.62, "DD-PBE0": 1.63}]}]}